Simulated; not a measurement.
{"material": "amorphous SiO₂/largely crystalline HfO₂ with an oxide layer of 75% Ta and 25% Be", "family": "dipole layers between amorphous silica and largely crystalline hafnia", "design": {"dopant": "Ta", "codopant": "Be", "share": 25}, "added_cations_1e14_per_cm2": {"Be": 1.81, "Ta": 5.44}, "method": "Learned potentials made this structure. NEP89 quenched the two films, and PET-MAD relaxed them, and then, with every mass set to 25 u, melted the middle of the stack at 5000 K, held it at 3200 K for 4.5 ps, cooled it to 1400 K in 9 ps and then to 100 K, and relaxed it. r²SCAN at 500 eV (PAW, Γ point, dipole correction) then relaxed it for up to 12 steps, towards 0.12 eV/Å. Atoms tagged 0 stayed where the potentials put them, and those tagged 2 moved as one body. The undoped stacks' and crystalline oxides' values were calculated beforehand in the DFT code, with the same PAW files. A threshold shift is the vacuum step of a blank, which is the same stack with a layer of HfO₂, less this stack's.", "check_against_measurements": "This method missed its check: for six elements, differences between mean shifts were 0.32 V off, where 0.25 was allowed and predicting no change gives 0.44. That supports a large change's direction, and not its size. The other quantities are unchecked. No measured shift was compared for Be.", "limits": "There is no silicon channel, gate metal or fixed charge, and the layer was put at the interface by hand. The potentials have no explicit long-range electrostatics. PET-MAD's energies favour large dipoles more than r²SCAN's do, so it probably exaggerates differences between layers. The slab's free faces can set its gap. The melt's height is fixed by an assumed volume for each oxide, which the added thickness mostly repeats.", "note": "This is one small glass. Its step scatters from glass to glass by 0.6 to 1.2 V, depending on the layer, so only the mean of many is a prediction. A state's shares are as the DFT code divides it among the atoms, and another division would give other shares.", "zero_of_the_shifts": "The blank only adds HfO₂ to HfO₂, which should shift nothing, yet its vacuum step lies 0.26 ± 0.05 V from that of the stack with no layer, for an unknown cause. So the zero of these shifts is unsure by about that much, and those from the blank were mostly more negative than the measured ones. This layer's mean shift is negative from the blank and positive from the stack with no layer, so the calculation doesn't show which way it moves a threshold.", "threshold_shift_of_all_cells_V": {"mean": -0.051, "standard_error": 0.069, "cells": 128, "mean_from_the_stack_with_no_layer": 0.214}, "r2SCAN": {"vacuum_step_hafnia_less_silica_eV": -1.605, "slab_gap_eV": 3.879, "highest_filled_state_shares": {"Si": 0.0, "O": 0.95, "Hf": 0.05, "Be": 0.0, "Ta": 0.0}, "lowest_empty_state_shares": {"Si": 0.0, "O": 0.39, "Hf": 0.24, "Be": 0.0, "Ta": 0.37}, "threshold_shift_V": 0.209, "largest_force_left_eV_per_angstrom": 0.07, "dopants": {"Be": {"effective_coordination_number": 2.48, "oxygen_bond_angstrom": 1.515, "share_of_its_oxygens_on_Si": 0.6, "share_of_its_oxygens_on_Hf": 0.0}, "Ta": {"effective_coordination_number": 4.74, "oxygen_bond_angstrom": 1.912, "share_of_its_oxygens_on_Si": 0.3, "share_of_its_oxygens_on_Hf": 0.56}}, "Si_O_Si_bridges": 42, "oxygens_on_one_Si": 12, "O_O_bonds": 0}, "structure_from_the_learned_potentials": {"cell_angstrom": [10.5, 10.5, 29.0], "elements": "Si O O Si O O O O O O O O O O Si O O O O Si O Si O Si O O O Si O O Si O Si Si O O O O O Si O O Si Si Si Si Si O O O O O O Si Si O O O Si Si Si Si O O O O O O Si Si O O O O Hf O O Hf Hf O O Hf O O O O O Hf Hf O O Hf Hf O O Hf O O O O O Hf O O O Hf Hf Hf O O Hf O O O Hf O O O O O O O O Hf O Hf Hf Hf Hf O O O O O O O O Hf Hf Hf Hf O O O Be Ta O O O Ta O O Be O Ta O O O Ta O O O O Ta Ta O O O O", "tags": "1001111100110100100000001010110110011001000101000001100100111100111110012212212222211111122211212111212122211212122211221122112121112212122211111111111111111111111111111", "positions_angstrom": [[5.685, 5.739, 9.726], [6.033, 1.217, 6.198], [3.886, 8.082, 8.514], [3.332, 5.079, 11.624], [1.204, 1.431, 11.791], [0.252, 9.532, 11.922], [9.999, 0.521, 9.835], [6.788, 4.709, 10.287], [4.447, 2.524, 7.924], [1.002, 2.716, 5.161], [10.132, 7.054, 11.4], [7.291, 2.182, 10.833], [8.086, 0.843, 7.883], [1.468, 7.717, 9.631], [3.244, 1.565, 8.454], [6.092, 9.52, 7.73], [1.929, 5.843, 11.412], [9.304, 9.105, 7.932], [6.905, 5.936, 5.926], [1.547, 9.244, 5.765], [5.449, 5.414, 8.177], [9.769, 4.477, 8.393], [0.288, 3.91, 7.293], [2.596, 6.413, 5.888], [6.451, 0.139, 12.359], [10.462, 9.365, 5.485], [7.849, 9.569, 10.028], [6.982, 0.121, 6.9], [6.541, 5.062, 18.049], [4.236, 5.302, 10.315], [2.14, 1.703, 5.776], [8.586, 4.157, 12.07], [10.382, 5.088, 16.049], [4.805, 9.402, 8.701], [7.857, 9.764, 5.832], [8.967, 3.48, 9.38], [4.231, 5.662, 12.82], [8.753, 5.523, 7.703], [1.642, 5.239, 5.29], [2.632, 2.08, 11.347], [5.622, 3.816, 6.025], [9.032, 7.354, 5.869], [8.516, 5.862, 6.139], [7.514, 1.411, 12.235], [4.952, 2.414, 6.374], [10.385, 0.509, 11.428], [9.152, 8.893, 6.297], [4.192, 6.049, 5.868], [2.104, 0.169, 5.224], [2.278, 7.878, 5.183], [9.487, 4.816, 5.278], [2.574, 2.158, 9.755], [0.374, 7.797, 13.897], [5.515, 5.344, 6.541], [2.284, 7.912, 8.265], [5.179, 9.58, 10.371], [2.138, 6.531, 7.443], [2.01, 1.713, 7.412], [8.818, 10.281, 8.968], [10.124, 8.178, 12.571], [0.791, 6.459, 10.442], [7.937, 3.674, 10.628], [3.814, 0.082, 8.292], [1.738, 9.137, 7.368], [0.187, 5.361, 9.438], [9.083, 0.981, 12.317], [6.222, 7.222, 10.008], [3.987, 1.185, 11.565], [4.901, 10.4, 11.838], [0.465, 4.179, 5.703], [3.65, 2.209, 5.426], [3.894, 4.47, 15.266], [7.3, 10.034, 23.773], [2.052, 3.023, 23.79], [7.67, 8.208, 19.653], [2.052, 10.028, 23.778], [4.495, 6.52, 23.839], [2.458, 8.301, 19.748], [5.924, 3.023, 22.299], [9.739, 3.027, 23.836], [7.299, 3.03, 23.766], [0.679, 10.028, 22.306], [9.741, 6.53, 23.83], [9.824, 4.953, 14.52], [8.778, 6.343, 19.613], [0.96, 10.012, 20.186], [3.723, 4.598, 18.037], [4.132, 3.018, 16.628], [7.493, 4.681, 19.74], [2.052, 6.53, 23.789], [4.496, 3.018, 23.834], [0.681, 3.029, 22.315], [2.444, 4.602, 19.741], [0.645, 4.854, 18.693], [10.065, 4.778, 22.021], [4.871, 10.11, 18.334], [2.088, 8.276, 21.826], [3.463, 3.007, 20.172], [6.206, 9.959, 20.052], [5.802, 7.715, 14.068], [7.336, 8.277, 21.821], [7.248, 6.335, 16.568], [10.063, 8.279, 22.015], [0.861, 6.847, 20.134], [2.091, 4.78, 21.833], [8.594, 8.278, 23.403], [3.344, 1.27, 23.412], [7.514, 1.292, 19.698], [3.392, 6.407, 19.922], [7.338, 4.786, 21.817], [2.485, 1.366, 19.736], [4.495, 10.02, 23.837], [3.995, 8.237, 18.334], [9.741, 10.028, 23.829], [8.591, 1.278, 23.4], [7.335, 1.279, 21.815], [8.573, 2.812, 15.486], [6.182, 6.496, 20.184], [10.064, 1.281, 22.016], [4.808, 1.271, 22.015], [3.505, 10.103, 19.895], [6.013, 2.586, 16.285], [4.813, 4.774, 22.024], [3.344, 8.27, 23.412], [6.359, 2.976, 20.198], [4.878, 6.395, 18.48], [8.591, 4.778, 23.404], [10.329, 10.025, 18.528], [5.926, 10.024, 22.304], [0.927, 2.88, 20.11], [7.166, 2.437, 13.428], [0.71, 6.411, 16.54], [2.088, 1.283, 21.827], [4.812, 8.272, 22.021], [2.862, 7.173, 14.799], [7.301, 6.529, 23.783], [8.695, 3.06, 19.259], [0.682, 6.529, 22.312], [5.93, 6.524, 22.309], [3.347, 4.771, 23.417], [10.454, 2.889, 18.236], [1.071, 1.193, 18.182], [9.199, 8.286, 18.182], [0.494, 3.652, 16.467], [6.777, 8.568, 10.223], [10.448, 6.716, 18.41], [9.091, 1.144, 17.532], [6.623, 0.769, 17.951], [1.136, 8.383, 18.185], [7.535, 1.456, 16.299], [5.218, 6.494, 16.382], [3.385, 1.631, 15.255], [1.551, 8.037, 14.801], [7.353, 0.04, 15.084], [8.226, 4.016, 13.979], [2.926, 3.528, 11.959], [8.501, 8.469, 12.868], [8.128, 7.882, 15.578], [3.535, 10.317, 14.935], [7.048, 5.205, 14.761], [9.07, 5.447, 17.069], [6.607, 7.809, 18.022], [1.926, 9.526, 15.256], [7.285, 8.766, 14.251], [4.343, 6.184, 14.649], [8.769, 10.144, 19.823], [3.858, 1.388, 18.045], [4.731, 9.84, 16.243], [4.177, 9.769, 13.154]]}, "structure_after_r2SCAN": {"cell_angstrom": [10.5, 10.5, 29.0], "elements": "Si O O Si O O O O O O O O O O Si O O O O Si O Si O Si O O O Si O O Si O Si Si O O O O O Si O O Si Si Si Si Si O O O O O O Si Si O O O Si Si Si Si O O O O O O Si Si O O O O Hf O O Hf Hf O O Hf O O O O O Hf Hf O O Hf Hf O O Hf O O O O O Hf O O O Hf Hf Hf O O Hf O O O Hf O O O O O O O O Hf O Hf Hf Hf Hf O O O O O O O O Hf Hf Hf Hf O O O Be Ta O O O Ta O O Be O Ta O O O Ta O O O O Ta Ta O O O O", "tags": "1001111100110100100000001010110110011001000101000001100100111100111110012212212222211111122211212111212122211212122211221122112121112212122211111111111111111111111111111", "positions_angstrom": [[5.702, 5.646, 9.737], [6.033, 1.217, 6.198], [3.886, 8.082, 8.514], [3.35, 4.954, 11.591], [1.199, 1.311, 11.806], [0.27, 9.406, 11.959], [10.016, 0.432, 9.849], [6.796, 4.593, 10.284], [4.447, 2.524, 7.924], [1.002, 2.716, 5.161], [10.164, 6.941, 11.387], [7.301, 2.043, 10.776], [8.086, 0.843, 7.883], [1.475, 7.69, 9.636], [3.244, 1.565, 8.454], [6.092, 9.52, 7.73], [1.988, 5.786, 11.385], [9.304, 9.105, 7.932], [6.905, 5.936, 5.926], [1.547, 9.244, 5.765], [5.449, 5.414, 8.177], [9.769, 4.477, 8.393], [0.288, 3.91, 7.293], [2.596, 6.413, 5.888], [6.436, 0.016, 12.308], [10.462, 9.365, 5.485], [7.833, 9.528, 10.01], [6.982, 0.121, 6.9], [6.724, 4.643, 17.923], [4.252, 5.164, 10.284], [2.14, 1.703, 5.776], [8.657, 3.945, 11.999], [10.6, 4.628, 15.932], [4.805, 9.402, 8.701], [7.857, 9.764, 5.832], [8.966, 3.424, 9.318], [4.309, 5.47, 12.77], [8.753, 5.523, 7.703], [1.642, 5.239, 5.29], [2.624, 1.97, 11.381], [5.622, 3.816, 6.025], [9.032, 7.354, 5.869], [8.516, 5.862, 6.139], [7.515, 1.252, 12.175], [4.952, 2.414, 6.374], [10.398, 0.376, 11.439], [9.152, 8.893, 6.297], [4.192, 6.049, 5.868], [2.104, 0.169, 5.224], [2.278, 7.878, 5.183], [9.487, 4.816, 5.278], [2.596, 2.073, 9.792], [0.411, 7.597, 13.892], [5.515, 5.344, 6.541], [2.284, 7.912, 8.265], [5.157, 9.519, 10.348], [2.138, 6.531, 7.443], [2.01, 1.713, 7.412], [8.806, 10.264, 8.964], [10.158, 8.031, 12.578], [0.839, 6.4, 10.428], [7.944, 3.538, 10.573], [3.814, 0.082, 8.292], [1.738, 9.137, 7.368], [0.214, 5.31, 9.435], [9.082, 0.836, 12.301], [6.238, 7.123, 10.073], [3.956, 1.062, 11.654], [4.89, 10.272, 11.822], [0.465, 4.179, 5.703], [3.65, 2.209, 5.426], [4.03, 4.122, 15.168], [7.495, 9.542, 23.648], [2.247, 2.531, 23.665], [7.868, 7.76, 19.549], [2.247, 9.536, 23.653], [4.69, 6.028, 23.714], [2.643, 7.844, 19.624], [6.119, 2.531, 22.174], [9.934, 2.535, 23.711], [7.494, 2.539, 23.641], [0.874, 9.537, 22.181], [9.936, 6.038, 23.705], [10.077, 4.544, 14.397], [8.957, 5.861, 19.477], [1.142, 9.519, 20.058], [3.874, 4.178, 17.929], [4.262, 2.647, 16.524], [7.661, 4.219, 19.615], [2.247, 6.038, 23.664], [4.69, 2.526, 23.709], [0.876, 2.538, 22.19], [2.594, 4.161, 19.624], [0.792, 4.362, 18.586], [10.26, 4.286, 21.896], [5.051, 9.671, 18.219], [2.283, 7.784, 21.702], [3.625, 2.565, 20.036], [6.402, 9.486, 19.928], [5.848, 7.4, 14.023], [7.531, 7.786, 21.696], [7.438, 5.96, 16.496], [10.258, 7.787, 21.89], [1.063, 6.348, 20.003], [2.286, 4.289, 21.708], [8.789, 7.786, 23.278], [3.539, 0.779, 23.287], [7.706, 0.834, 19.574], [3.581, 5.955, 19.829], [7.533, 4.294, 21.692], [2.672, 0.911, 19.605], [4.69, 9.529, 23.712], [4.172, 7.79, 18.22], [9.936, 9.536, 23.704], [8.786, 0.786, 23.275], [7.53, 0.787, 21.69], [8.716, 2.503, 15.431], [6.37, 6.014, 20.071], [10.258, 0.79, 21.891], [5.003, 0.78, 21.89], [3.693, 9.649, 19.776], [6.146, 2.238, 16.234], [5.008, 4.282, 21.899], [3.539, 7.778, 23.287], [6.546, 2.497, 20.072], [5.05, 5.954, 18.389], [8.786, 4.286, 23.279], [10.519, 9.554, 18.398], [6.121, 9.532, 22.179], [1.1, 2.392, 19.98], [7.196, 2.248, 13.4], [0.937, 5.93, 16.458], [2.283, 0.791, 21.702], [5.007, 7.78, 21.896], [2.932, 6.866, 14.794], [7.496, 6.038, 23.658], [8.865, 2.614, 19.123], [0.877, 6.037, 22.187], [6.125, 6.032, 22.184], [3.542, 4.28, 23.292], [10.621, 2.404, 18.101], [1.252, 0.714, 18.049], [9.381, 7.81, 18.069], [0.706, 3.186, 16.348], [6.827, 8.463, 10.218], [10.633, 6.241, 18.282], [9.249, 0.721, 17.42], [6.783, 0.351, 17.842], [1.32, 7.916, 18.058], [7.683, 1.134, 16.22], [5.398, 6.1, 16.297], [3.481, 1.275, 15.178], [1.626, 7.745, 14.771], [7.438, -0.233, 14.981], [8.396, 3.724, 13.905], [2.894, 3.431, 11.965], [8.528, 8.279, 12.842], [8.203, 7.585, 15.52], [3.617, 9.967, 14.884], [7.264, 4.943, 14.67], [9.273, 5.028, 16.924], [6.772, 7.395, 17.945], [2.01, 9.207, 15.271], [7.314, 8.471, 14.234], [4.418, 5.879, 14.615], [8.962, 9.682, 19.69], [4.034, 0.954, 17.925], [4.882, 9.44, 16.117], [4.21, 9.498, 13.078]]}, "run_times": ["melt and quench of 2 cells with the learned potential PET-MAD, 64 runs (169 atoms): 2,091 to 5,476 s each on 4 vCPUs (AMD EPYC, Intel Xeon).", "r²SCAN relaxation, 128 runs (169 atoms): 141 to 1,250 s each on 16 vCPUs (AMD EPYC, Intel Xeon).", "HSE06 single point, 4 runs (169 atoms): 439 to 1,078 s each on 16 vCPUs (AMD EPYC, Intel Xeon)."]}